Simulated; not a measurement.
{"formula": "CaLaMg2Sn2", "space_group": "P-3m1", "property": "electric field gradients and quadrupole couplings", "method": {"name": "r²SCAN", "program": "dft", "known_error": "In our tests on 74 crystals, 83 quadrupole couplings of various elements lay typically 10% from the measured ones, and within 25% four times in five, though small ones can be far off."}, "notes": ["The gradients are for atoms at rest. Vzz is the tensor's principal value of largest size. A coupling is the size of eQVzz/h, for the isotope's tabulated quadrupole moment Q (Stone, IAEA, INDC(NDS)-0833, 2021).", "Spin–orbit coupling is left out, which can move the gradients at and beside Sn. In our tests it moved some heavy elements' by next to nothing, and Bi's in Bi₂Se₃ by over half."], "caution": "Some of these results are doubtful; see the notes after them.", "structure": {"cell": {"a": 4.952, "c": 7.632}, "sites": [["Ca", "1a", 0, 0, 0], ["La", "1b", 0, 0, 0.5], ["Mg", "2d", "1/3", "2/3", 0.2103], ["Sn", "2d", "1/3", "2/3", 0.7594]], "relaxed_in": "r²SCAN", "starting_structure": "a calculated one from the Alexandria database"}, "values": {"sites": {"Ca": {"Vzz_1e21_V_per_m2": -0.99, "asymmetry": 0.0, "isotope": "43Ca", "quadrupole_coupling_size_MHz": 0.973, "highest_NQR_line_MHz": 0.208}, "La": {"Vzz_1e21_V_per_m2": -2.71, "asymmetry": 0.0, "Vzz_axis": "along c (towards a neighbouring Ca)", "isotope": "139La", "quadrupole_coupling_size_MHz": 13.5, "highest_NQR_line_MHz": 2.89}, "Mg": {"Vzz_1e21_V_per_m2": 1.7, "asymmetry": 0.0, "isotope": "25Mg", "quadrupole_coupling_size_MHz": 8.16, "highest_NQR_line_MHz": 2.45}, "Sn": {"Vzz_1e21_V_per_m2": 1.91, "asymmetry": 0.0}}}, "ground_state": {"method": "r²SCAN", "program": "dft", "energy_above_hull_meV_per_atom": 43, "magnetic_order": "none"}, "notes_on_the_results": {"notes": ["At Ca, Mg and Sn, a coarser mesh of k-points may change the gradient by up to a quarter, or by 0.04 × 10²¹ V/m² where it is small."]}, "run_times": {"this_property": ["r²SCAN single point with electric field gradients (6 atoms, 3,087 k-points): 10 s on 16 vCPUs (AMD EPYC).", "r²SCAN single point with electric field gradients (6 atoms, 1,521 k-points): 18 s on 4 vCPUs (AMD EPYC).", "Together these used 3.9 vCPU-minutes."]}}